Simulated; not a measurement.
{"formula": "HfGe2F8", "space_group": "C2/m", "property": "relaxed structure and formation energy", "method": {"name": "r²SCAN+rVV10", "program": "dft", "known_error": "On layered crystals in our tests, it missed measured formation enthalpies by 0.08 eV per atom and volumes by 1.9% on average; but in 131 F-rich crystals, r²SCAN+rVV10, mostly without a U, made every volume smaller than the measured one, by 6% on average. Its competing phases and elements may have used any of our builds. Put on one zero, their energies agreed within 0.13 meV per atom in nine of ten, but about one magnetic run in fifty ended in another state."}, "notes": ["The values with spin–orbit coupling rest on a further run, with no atom moved. All the others leave it out.", "The hull is built from a list of measured and predicted phases of these elements, in the same method. Most of those were relaxed by a learned potential and then loosely by DFT, which in a few left the potential's cell as it was.", "In our tests the cohesive energies of 22 transition metals missed by 0.4 eV per atom on average, and a compound carries its elements' errors in proportion.", "A label such as F1 counts that element's sites, in the structure's order.", "The formation energy is relative to hcp Hf, diamond Ge and F₂ molecules.", "Our list of phases has no other structure of this formula, so none was compared.", "The gap of a halide in r²SCAN+rVV10 is typically 25 to 35% too narrow, by our tests."], "caution": "Some of these results are doubtful; see the notes after them.", "structure": {"cell": {"a": 9.212, "b": 7.24, "c": 5.093, "beta": 104.22}, "sites": [["Hf", "2a", 0, 0, 0], ["Ge", "4i", 0.3565, 0, 0.7154], ["F", "4i", 0.1309, 0, 0.7346], ["F", "4i", 0.3843, 0, 0.0846], ["F", "8j", 0.1279, 0.1963, 0.218]], "relaxed_in": "r²SCAN+rVV10", "before_relaxation": {"source": "a calculated one from the Alexandria database", "space_group": "C2/m", "cell": {"a": 9.752, "b": 7.379, "c": 5.307, "beta": 106.73}, "sites": [["Hf", "2a", 0, 0, 0], ["Ge", "4i", 0.3529, 0, 0.7367], ["F", "4i", 0.1328, 0, 0.7702], ["F", "4i", 0.4003, 0, 0.1099], ["F", "8j", 0.1208, 0.1944, 0.2237]]}}, "values": {"formation_energy_eV_per_atom": -3.009, "energy_above_hull_meV_per_atom": 76, "cohesive_energy_eV_per_atom": 5.0, "band_gap_eV": 5.19, "gap_is_direct": false, "least_direct_gap_eV": 5.29, "density_g_per_cm3": 4.8, "volume_Å3_per_atom": 14.97, "magnetic_order": "none", "formation_energy_with_spin_orbit_eV_per_atom": -3.006, "band_gap_with_spin_orbit_eV": 5.17, "least_direct_gap_with_spin_orbit_eV": 5.27, "dimensions_of_bonding": 2, "is_polar": false, "nearest_neighbours_Å": {"Ge–F": 1.83, "Hf–F": 2.0}, "neighbours": {"Hf": "6 F (4 at 2.00 and 2 at 2.02 Å) [HfF₆ octahedron]", "Ge": "5 F (1 at 1.83 and 4 at 2.10 to 2.35 Å)", "F1": "1 Hf at 2.02 Å and 1 Ge at 2.10 Å (Hf–F–Ge 142°)", "F2": "2 Ge at 1.83 and 2.35 Å (108° apart)", "F3": "1 Hf at 2.00 Å and 1 Ge at 2.22 Å (Hf–F–Ge 143°)"}, "shortest_distances_of_other_pairs_Å": {"Ge–Ge": 3.41, "Hf–Ge": 3.9}, "lowest_mixture_of_other_formulas": [{"formula": "Ge3F8", "space_group": "P2_1/c", "share_of_atoms": 0.5, "formation_energy_eV_per_atom": -2.425, "structure_is_from": "the Materials Project"}, {"formula": "HfF4", "space_group": "P2_1/c", "share_of_atoms": 0.455, "formation_energy_eV_per_atom": -4.119, "structure_is_by_analogy": true}, {"formula": "Ge", "share_of_atoms": 0.045}], "energy_above_that_mixture_meV_per_atom": 76}, "notes_on_the_results": {"notes": ["DFT reaches this structure both by itself and after a learned potential has taken the relaxation's first steps. No distortion of lower symmetry was looked for, except any that an order of spins or orbitals brings, so the crystal may be unstable against one.", "In a separate calculation of its elastic constants at 0 K, a strain lowered the structure's energy, so it came out mechanically unstable. These values are for it undistorted.", "Through its 6 F, Hf shares corners with 6 Ge. Through its 5 F, Ge shares an edge with 1 Ge, and corners with 3 Hf.", "The strongest bonds, judged by their lengths, form layers, and the shortest contact between those is F–F at 2.95 Å.", "The HfF₄ in the mixture lies 9 meV per atom below a measured form, which is in space group C2/c (COD 1539700).", "The relaxed crystal is itself among the listed phases, one from Alexandria.", "No moments survive from a start with parallel spins.", "The band gap is indirect, from a point near k = (0.75, 0, −0.36) to the zone-boundary point k = (0.5, 0.5, −0.5). The least direct gap lies at the zone-boundary point k = (0.5, 0.5, −0.5). Here k is in the reciprocal axes of the conventional cell."]}, "run_times": {"relaxation_and_ground_state": ["The learned potential PET-MAD, first guess at the structure, which DFT may not use (11 atoms): 19 s on 4 vCPUs (AMD EPYC).", "r²SCAN+rVV10 single point, 3 runs (11 atoms): from 8 s (45 k-points) to 11 s (60 k-points, spin-polarised) on 4 vCPUs (Intel Xeon), summing to 28 s.", "r²SCAN+rVV10 relaxation, 2 runs (11 atoms): 7 s (45 k-points, 6 steps) and 22 s (60 k-points, 10 steps) on 4 vCPUs.", "r²SCAN+rVV10 relaxation (11 atoms, 32 k-points, 8 steps): 7 s on 16 vCPUs (AMD EPYC).", "r²SCAN+rVV10 relaxation (11 atoms, 256 k-points, 2 steps): 3 s on one H100 GPU.", "r²SCAN+rVV10 single point with band energies, 2 runs (11 atoms, 60 k-points): 9 s (bands at 62 k-points) and 14 s (bands at 118 k-points) on 4 vCPUs (Intel Xeon 6975P-C).", "r²SCAN+rVV10+SOC single point with band energies (11 atoms, 45 k-points, bands at 11 k-points): 16 s on 4 vCPUs (Intel Xeon Platinum 8488C).", "Together these used 9.5 vCPU-minutes and 3 s of an H100."]}}